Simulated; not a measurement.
{"film": "CoSi2", "face": "CoSi₂(111)", "precursor": "CoCp(CO)2", "co_reactants": ["SiH3Cl"], "abbreviations": {"CpH": "cyclopentadiene, C5H6", "Cp": "cyclopentadienyl, C5H5"}, "about": "A calculated cycle of thermal atomic layer deposition (ALD), in growth on one face of the film itself, so it says nothing of nucleation on another material. Its values are calculated, and use a measurement only where they say so. The precursor and the process may never have been tried, and volatility wasn't calculated. * marks an adsorbed species, (g) a gas and (s) a solid. Formulas show which atoms are joined, and no multiple bonds.", "caveat": "In rev-vdW-DF2's tests of this slab with Cl, CO and an adatom, a finer k-mesh than the energies' moved an energy of adsorption by up to 0.02 eV (1.6%), a wider cell (where the site was the same) by 0.01 eV (1.2%), and more held layers by 0.09 eV (7.5%), where the percentages are of those energies' mean size.", "series": ["Thermal ALD on CoSi₂(111) with SiH3Cl, in which the metal's precursor changes", "Thermal ALD on CoSi₂(111) from CoCp(CO)2, in which the co-reactant changes", "Thermal ALD from CoCp(CO)2 and SiH3Cl, in which the film or its face changes"], "conditions": "CoCp(CO)2 at 10 Pa for 2 s, then SiH3Cl at 100 Pa for 10 s, each followed by 5 s in vacuum.", "method": {"slab": "The slab was cut from the crystal at rev-vdW-DF2's lattice (a = 5.349 Å), and is 10.7 Å thick, with its lowest 50% of atoms held and Si outermost. In rev-vdW-DF2 it had the lowest surface energy of 18 endings of 9 low-index faces that aren't polar, each in its smallest cell, at chemical potentials midway between those of the film's equilibria with its two neighbouring solids.", "dft": "Plane-wave PAW DFT in our DFT code. Each adsorbed fragment and each step was calculated alone on a slab about 11 to 14 Å wide. Learned potentials proposed poses and paths, and rev-vdW-DF2 gave the structures and the adsorbates' harmonic vibrations. r²SCAN+rVV10, optB88-vdW and RPBE are single points on those. optB88-vdW is close kin to rev-vdW-DF2, so their agreement shows little. RPBE has no dispersion, and can leave a molecule unbound on those structures, which acts as a false barrier to its landing, so its kinetics means little for bulky precursors.", "network": "The steps were listed by rule: the loss of each ligand, the scissions of small fragments, chosen transfers of H and of ligands, and the ways to volatile products. A step outside that list may be faster. A metal complex or silane that any of our cycles doses is taken only in the pose in which it lands, even where a step makes it on the face. Some have a form that is lower by 0.2 to about 2 eV, so such a step can be far too slow. A larger ligand breaks down only by the one or two routes that a rough search with the learned potential PET-MAD found easiest, and takes H in one order. That choice matters: for one Ru precursor, adding other cycles' carbon fragments cut the growth 7 to 600 times, and the precursor's own deposition thousands of times.", "rates": "Harmonic transition-state theory, on the adsorbates' own modes less a saddle's lowest, with those under 50 cm⁻¹ raised to that, and ideal gases with their full entropy. There's no tunnelling, and equivalent paths count once. Diffusion and a molecule's landing in its adsorbed state are assumed to have no barrier. An atom joins or leaves a solid, with no barrier, as a bare adatom. On a flat face a lone one usually lies well above the solid, so the last ligand may leave more easily at a real step or island. A metal atom can also do so with one of the face's O, as at a kink, and in a further run with one halogen. Either can give etching, which may or may not be real. Where DFT's layers of a compound film's own elements, or of Al or Zn, gather into islands, atoms also pass straight between those and the solids, which can speed etching as well as growth, though a step's values are a lone adatom's. Other atoms first have to leave theirs.", "simulation": "Our own mean-field rate equations, with 15 sites a nm² and nothing fitted to measurements, ran from the clean face for up to 100 cycles. Residues can go on building up for thousands, so even a growth that isn't marked as still changing may later fall, or stop. By-products never return, one with a metal, Si or B but no C or H leaves no faster than its vapour pressure in that functional allows (where it isn't also a reactant, and the calculated solids and 100 Pa of O2 can make it up; RPBE's is often many powers of ten above the others', and can give false etching), and the face keeps its structure. In a cycle, residues stay on top and block the face, and a solid that their chemical potentials favour is only noted. The precursor was also run by itself, on the steps that all its cycles on this face share, and once more with its metal's carbides, nitrides, oxides and phosphides free to grow and one atomic layer of the film within reach. Any carbon of its own can also become graphite, with no barrier, in a third such run, and in no other. In those three its own O, and its N except on a nitride, are crowded as its other fragments are. No other solid has a surface of its own, so the model can miss the growth of an oxide that ends a real window. The cycles ended sooner only where they repeated exactly, or were very slow to integrate. Any others are marked as still changing if their deposit varied by over 5% plus 0.005 atoms a nm² in the last 30, unless they swing. A swing's mean can depend on the time steps. The metal and each calculated compound of the film's two elements can grow, with no barrier to nucleation or to mixing, though a bare metal atom reaches a compound only through its pure solid, and one atomic layer of the earlier film can react in each cycle, or in the whole of a reactant's run by itself. Many windows rest on that depth. Si or B that nothing takes up stays adsorbed, so its dose limits itself by assumption. Bare foreign adatoms that are under 1e-20 a site name no solid, unless the face also holds islands of them, or bare carbon chains.", "crowding": "A fragment's binding weakens as in DFT's layers of it, or of one with the same two or more atoms other than H, and steeply beyond the densest, which a small cell can make too sharp for a large ligand. Any other, and NH3, is raised by the layer's spreading pressure times its van der Waals footprint, and if it's volatile by at most its binding. Any attraction in DFT's layers is left out, unless single atoms gather into islands. A gas with a calculated vapour pressure counts as volatile above 1e-4 Pa, a sharp switch that can itself start or stop the growth. Only this cycle's own layers lend their curves, so another cycle on this face may crowd the same fragment differently. A molecule that may lie on top of the layer takes almost no room, so one that evaporates slowly can pile up past a layer. A metal complex's saddle is raised as its reactants are, and any other by the mean of its two sides. There are no hydrogen bonds between unlike species, so NH3 and H2O are hindered too much. In 5678 of our rev-vdW-DF2 calculations of a fragment or a saddle in a layer of another, made after this rule was chosen, the mean rise was 0.52 eV, and 0.80 eV by this rule, whose mean error was 0.50 eV (77% of the rises' mean size). 40% of those layers were of O, CO, Cl or F, and 75% on pure metals. A full layer can jam, since a step's products need their whole size in it, which can give a false lack of growth. Growth can be very sensitive to those sizes: making one residue 7% smaller cut one cycle's a hundredfold, and giving fragments that differ only in H their own sizes, in place of one, moved some onsets by over 200 K, in several functionals alike. The model also assumes that H crowds only H, that bare metal atoms crowd only each other, that a co-reactant's own O, N, halogen, Si, B, Al or Zn species crowd only each other (but for O beside a halide or oxide precursor), and that all the rest crowd each other. In DFT's layers those groups do crowd each other. The assumption stands in for a real layer's defects and for reactions on top of it, so the groups' amounts can add up to more than a real face holds. One further run has a single group. Where a layer was calculated in two cells, and its lone fragment binds more strongly in the wider one than in the narrower, that gain is left out, as is any smaller repulsion."}, "checks_against_measurements": ["This model missed our pass mark against published processes (70% of each outcome right, and temperatures within 50 K, better than guessing their median and 75% in order). So did an earlier version, whose cases guided its changes. It ran at its own doses, on flat faces, and is fitted to no case, but wasn't built blind to any. Growth counted, self-limited or not, at any temperature that the paper tried, unless one foreign solid stayed favoured. The figures are rev-vdW-DF2's. Its new cases are too few for a pass. Of 6 processes that grew the metal, it grew it in 3, but all of those are just old cases with one more dose. In 6 that grew an oxide or a nitride, it grew no metal, but nothing else either. For 7 precursors, its temperatures of decomposition were a mean 219 K from the published ones (42% of the absolute temperature; +162 K with its sign), or 120 K (23%; +40 K) if their carbon can become graphite, against 85 K for guessing their median. Many of the published ones are only upper bounds, and one is disputed. On the old cases, which are no test of the changes, it grew the metal in 19 of the 24 that did (RPBE in 4, and rev-vdW-DF2 in 2 if every adsorbate crowds every other), and wrongly in 3 of the 11 that didn't. It was off by 78 K (16%; +58 K) in 18 lowest reported temperatures of growth, against 47 K for guessing, and by 267 K (50%; +255 K) in 8 of decomposition, or 126 K (24%; +37 K) with graphite, against 86 K. Temperatures outside 50 to 650 °C count as those ends, and without graphite 9 of the 15 precursors didn't decompose below 650 °C. Most of the processes that grew the metal burn the ligands of Ru, Rh or Ir, and none confirms the model's growth from a chloride, or of a silicide or an aluminide.", "Against the tabulated enthalpies of 26 whole reactions of 12 precursors (halides, carbonyls and RuO₄), for each molecule of precursor, the mean absolute error was 1.57 eV (47% of the mean size) in rev-vdW-DF2, 1.59 (47%) in r²SCAN+rVV10, 1.94 (57%) in optB88-vdW and 1.76 (52%) in RPBE. Every one was too far uphill in every method, so the methods' spread doesn't show this error. VASP repeated three of them in all but RPBE, and was a further 0.05 to 0.36 eV uphill (2% to 13% of the error). In rev-vdW-DF2, 93 differences between them of over 0.3 eV (5.1 on average) were 15% off, and 95% had the right sign. So rev-vdW-DF2 missed our pass mark (0.5 eV and 15%). For 3 that burn two precursors' ligands, the mean absolute error was 5.53 eV (8.9% of the mean size) in rev-vdW-DF2, 4.46 (7.1%) in r²SCAN+rVV10, 5.67 (9.1%) in optB88-vdW and 4.88 (7.8%) in RPBE. So rev-vdW-DF2 missed our pass mark (the same).", "Against 15 barriers of small molecules on Ru, Rh, Ir and NiAl, derived from measurements (three are those of functionals that match molecular beams, one of them RPBE), the mean absolute error was 0.41 eV (46% of the mean size) in rev-vdW-DF2, 0.50 (55%) in r²SCAN+rVV10, 0.35 (39%) in optB88-vdW and 0.16 (18%) in RPBE. On average rev-vdW-DF2 put the 7 from the gas 0.56 eV (77%) too low, the 5 splittings on the surface 0.29 eV (31%) too low and the 3 recombinations 0.28 eV (22%) too high. In rev-vdW-DF2, 29 differences between them of over 0.2 eV (0.87 on average) were 58% off, and 86% had the right sign. So rev-vdW-DF2 missed our pass mark (0.2 eV and 25%, with differences under 50% off and 85% right in sign). RPBE met it. Trends between faces are barely tested. No measured case had a halogen, a precursor or a large ligand, or was on Mo or a silicide.", "Against 9 binding energies of H, O and small molecules on Ru, Rh and Ir, derived from measurements, the mean absolute error was 0.33 eV (29% of the mean size) in rev-vdW-DF2, 0.49 (43%) in r²SCAN+rVV10, 0.33 (29%) in optB88-vdW and 0.29 (25%) in RPBE. In rev-vdW-DF2, all of them were too strong. RPBE's error is mostly that of NH₃ and two alkanes, which it binds too weakly or not at all. In rev-vdW-DF2, 7 differences between them of over 0.2 eV (0.61 on average) were 25% off, and 100% had the right sign. So rev-vdW-DF2 missed our pass mark (0.2 eV and 25%, with differences under 50% off and 85% right in sign). Trends between faces are barely tested. No measured case had a halogen, a precursor or a large ligand, or was on Mo or a compound."], "this_network": {"fragments": 83, "steps": {"with a saddle": 116, "with no saddle on their lowest proposed path": 3, "with an estimated top": 2, "dropped, since a fragment of theirs falls apart by itself": 2}, "layers": 18}, "how_steps_are_given": "Each functional's list is the reaction energy and the barrier (electronic, in eV), and log10 of the rate constant per second at 200, 300 and 400 °C. All are for the bare face, and count from reactants that lie apart, so crowding changes them. A rate is the constant times each reactant's coverage, and a landing's is for one site at its dose's pressure. The bonds and the prefactor are rev-vdW-DF2's, and the prefactor goes with the electronic barrier at 300 °C. The lists of fastest steps rank only scissions, chosen transfers and desorption, and not additions or most other reverse steps, which may be faster.", "cycle": {"simulation": "rev-vdW-DF2's at 450 °C", "outcome": "self-limited growth, with solid C favoured", "its last cycle's balance for each Co atom, to two figures, without traces but with side reactions, which an endless supply of gas can make huge": "CoCp(CO)2(g) + 3.9 SiH3Cl(g) → CoSi2(s) + 1.9 SiCl2(g) + 2.5 C2H2(g) + 2 CO(g) + 5.9 H2(g) + 0.061 HCl(g)", "route": "One closed route along that cycle's net flows, for one unit of CoSi2. Others run beside it, so its net reaction needn't be the balance.", "net": {"reaction": "CoCp(CO)2(g) + 4 SiH3Cl(g) → CoSi2(s) + 2 SiCl2(g) + 5/2 C2H2(g) + 2 CO(g) + 6 H2(g)", "electronic energy, and free energy at 200, 300 and 400 °C with each gas at 1 bar, in eV": {"rev-vdW-DF2": [7.84, 2.45, 1.46, 0.46], "r²SCAN+rVV10": [8.9, 3.51, 2.51, 1.51], "optB88-vdW": [7.95, 2.56, 1.56, 0.56], "RPBE": [7.63, 2.24, 1.25, 0.25]}, "agreement": "The functionals agree on the sign at 300 °C, where they differ by up to 1.26 eV, or 74% of its mean size.", "by_other_methods": {"about": "Enthalpy at 298 K, partly from measurement. The gases and the solid's free atoms are in each method, in Gaussians, with rev-vdW-DF2's vibrations. The atoms condense by their elements' measured enthalpies of sublimation (CRC Handbook, 2000), and a compound forms from its elements in rev-vdW-DF2. It has no spin–orbit coupling, whose lowering of a heavy atom would put deposition further downhill. No rate or simulation uses it. Against the tabulated enthalpies of 12 reductions of gaseous halides and oxides by H₂, the mean absolute error was 0.46 eV (20% of the mean size) in ωB97M-V, 0.55 (23%) in ωB97M(2) and 0.35 (15%) in CCSD(T). So ωB97M-V missed our pass mark (0.5 eV and 15%). On the 26 reactions by which the slabs' methods were checked, the mean absolute error was 0.72 eV (21% of the mean size) in ωB97M-V, 0.85 (25%) in ωB97M(2) and 0.32 (9.4%) in CCSD(T). On the 3 that burn ligands, the mean absolute error was 1.68 eV (2.7% of the mean size) in ωB97M-V, 1.68 (2.7%) in ωB97M(2) and 0.32 (2.1%) in CCSD(T) (on the 1 that gave a value). No scored case had Rh or Ir. The double hybrid ωB97M(2) can break down on Ni and Co complexes: it gives 4.0 eV for Ni(CO)4 → Ni + 4 CO, over twice CCSD(T)'s 1.9. No scored case had Co.", "enthalpy_at_25_°C_eV": {"ωB97M-V": 5.69, "ωB97M(2)": 8.77}}}, "doses": [{"dose": "CoCp(CO)2", "sum": "CoCp(CO)2(g) + C2* + Si* → CoSi(s) + cyclo[CCCHCHCH]* + C2H2(g) + 2 CO(g)", "steps": [{"step": "CoCp(CO)2(g) → CoCp(CO)2*", "rev-vdW-DF2": [-1.32, 0.0, 3.8, 3.7, 3.7], "r²SCAN+rVV10": [-1.62, 0.0, 3.8, 3.7, 3.7], "optB88-vdW": [-1.33, 0.0, 3.8, 3.7, 3.7], "RPBE": [0.05, 0.05, -2.9, -2.6, -2.3]}, {"step": "CoCp(CO)2* → Co(CO)2* + (Cp)*", "note": "Its top is the highest of several saddles.", "rev-vdW-DF2": [-0.91, 0.69, 6.7, 7.9, 8.7], "r²SCAN+rVV10": [-1.05, 0.84, 5.1, 6.5, 7.5], "optB88-vdW": [-0.71, 0.72, 6.3, 7.5, 8.4], "RPBE": [-0.79, 0.81, 5.4, 6.8, 7.7], "bonds_at_the_saddle": "Co–C 2.05 Å", "log10_prefactor": 13.9}, {"step": "(Cp)* → cyclo[CCHCHCHCH]* + H*", "rev-vdW-DF2": [-0.11, 0.85, 5.9, 7.3, 8.3], "r²SCAN+rVV10": [-0.14, 0.95, 4.9, 6.4, 7.6], "optB88-vdW": [-0.13, 0.81, 6.3, 7.7, 8.6], "RPBE": [-0.15, 0.66, 7.9, 9.0, 9.7], "bonds_at_the_saddle": "C–H 1.58 Å", "log10_prefactor": 14.8}, {"step": "cyclo[CCHCHCHCH]* → cyclo[CCCHCHCH]* + H*", "rev-vdW-DF2": [0.09, 1.04, 3.2, 4.9, 6.1], "r²SCAN+rVV10": [0.01, 1.05, 3.1, 4.8, 6.0], "optB88-vdW": [0.13, 1.12, 2.4, 4.2, 5.5], "RPBE": [0.18, 1.0, 3.7, 5.3, 6.4], "bonds_at_the_saddle": "C–H 1.66 Å", "log10_prefactor": 14.1}, {"step": "Co(CO)2* → Co(CO)* + CO*", "rev-vdW-DF2": [-0.4, 0.05, 12.1, 12.2, 12.3], "r²SCAN+rVV10": [-0.49, 0.02, 12.4, 12.5, 12.5], "optB88-vdW": [-0.44, 0.04, 12.3, 12.4, 12.4], "RPBE": [-0.55, 0.03, 12.4, 12.5, 12.5], "bonds_at_the_saddle": "Co–C 2.34 Å", "log10_prefactor": 12.7}, {"step": "Co(CO)* → Co* + CO*", "rev-vdW-DF2": [0.49, 1.57, -4.2, -1.3, 0.8], "r²SCAN+rVV10": [0.19, 1.36, -1.9, 0.6, 2.4], "optB88-vdW": [0.54, 1.58, -4.2, -1.3, 0.7], "RPBE": [0.53, 1.61, -4.5, -1.6, 0.5], "bonds_at_the_saddle": "Co–C 4.01 Å", "log10_prefactor": 12.5}, {"step": "C2* + H* → CHC*", "rev-vdW-DF2": [-0.5, 0.94, 3.5, 5.1, 6.3], "r²SCAN+rVV10": [-0.44, 1.02, 2.5, 4.4, 5.7], "optB88-vdW": [-0.48, 1.0, 2.8, 4.6, 5.9], "RPBE": [-0.51, 0.93, 3.5, 5.2, 6.4], "bonds_at_the_saddle": "C–H 1.36 Å", "log10_prefactor": 13.4}, {"step": "CHC* + H* → C2H2*", "rev-vdW-DF2": [-0.89, 0.84, 4.1, 5.7, 6.7], "r²SCAN+rVV10": [-0.87, 0.99, 2.5, 4.3, 5.6], "optB88-vdW": [-0.92, 0.82, 4.3, 5.8, 6.9], "RPBE": [-0.88, 0.91, 3.4, 5.0, 6.2], "bonds_at_the_saddle": "C–H 1.81 Å", "log10_prefactor": 13.0}, {"step": "C2H2* → C2H2(g)", "rev-vdW-DF2": [2.49, 2.49, -8.4, -3.9, -0.8], "r²SCAN+rVV10": [2.83, 2.83, -12.0, -6.9, -3.3], "optB88-vdW": [2.39, 2.39, -7.4, -3.1, 0.0], "RPBE": [1.85, 1.85, -1.5, 1.7, 4.0], "log10_prefactor": 18.0}, {"step": "CO* → CO(g)", "times": "2", "rev-vdW-DF2": [1.53, 1.53, 0.5, 3.1, 5.0], "r²SCAN+rVV10": [1.75, 1.75, -1.9, 1.2, 3.3], "optB88-vdW": [1.45, 1.45, 1.3, 3.9, 5.6], "RPBE": [1.16, 1.16, 4.4, 6.4, 7.7], "log10_prefactor": 16.6}, {"step": "Co* → Co(s)", "reaction_energy_eV": {"rev-vdW-DF2": 0.24, "r²SCAN+rVV10": 0.29, "optB88-vdW": 0.21, "RPBE": 0.38}}, {"step": "1/2 Co(s) + Si* → 1/2 CoSi2(s)", "times": "2", "reaction_energy_eV": {"rev-vdW-DF2": -0.63, "r²SCAN+rVV10": -0.51, "optB88-vdW": -0.66, "RPBE": -0.47}}, {"step": "CoSi2(s) → CoSi(s) + Si*", "reaction_energy_eV": {"rev-vdW-DF2": 0.13, "r²SCAN+rVV10": 0.12, "optB88-vdW": 0.24, "RPBE": -0.01}}]}, {"dose": "SiH3Cl", "sum": "CoSi(s) + cyclo[CCCHCHCH]* + 4 SiH3Cl(g) → CoSi2(s) + 2 SiCl2(g) + 3/2 C2H2(g) + 6 H2(g) + C2* + Si*", "steps": [{"step": "cyclo[CCCHCHCH]* → CHCHCHCC*", "rev-vdW-DF2": [0.66, 1.59, -3.0, -0.1, 1.9], "r²SCAN+rVV10": [0.57, 1.63, -3.4, -0.5, 1.6], "optB88-vdW": [0.65, 1.52, -2.2, 0.5, 2.4], "RPBE": [0.66, 1.55, -2.6, 0.2, 2.2], "bonds_at_the_saddle": "C–C 2.51 Å", "log10_prefactor": 13.9}, {"step": "CHCHCHCC* → CHCHCH* + C2*", "rev-vdW-DF2": [0.57, 1.18, 0.9, 3.1, 4.6], "r²SCAN+rVV10": [0.48, 1.24, 0.3, 2.6, 4.1], "optB88-vdW": [0.54, 1.16, 1.2, 3.3, 4.7], "RPBE": [0.58, 1.24, 0.3, 2.5, 4.1], "bonds_at_the_saddle": "C–C 2.07 Å", "log10_prefactor": 13.5}, {"step": "SiH3Cl(g) → SiH3Cl*", "times": "4", "rev-vdW-DF2": [-0.29, 0.0, 5.0, 5.0, 4.9], "r²SCAN+rVV10": [-0.29, 0.0, 5.0, 5.0, 4.9], "optB88-vdW": [-0.36, 0.0, 5.0, 5.0, 4.9], "RPBE": [0.14, 0.14, 1.0, 1.5, 1.9]}, {"step": "CHCHCH* → C2H2* + CH*", "rev-vdW-DF2": [0.71, 1.32, -0.7, 1.6, 3.3], "r²SCAN+rVV10": [0.56, 1.36, -1.2, 1.2, 3.0], "optB88-vdW": [0.77, 1.34, -1.0, 1.4, 3.1], "RPBE": [0.85, 1.35, -1.1, 1.3, 3.0], "bonds_at_the_saddle": "C–C 2.37 Å", "log10_prefactor": 13.2}, {"step": "SiH3Cl* → SiH2Cl* + H*", "times": "4", "note": "Its top is the highest of several saddles.", "rev-vdW-DF2": [-1.05, 0.33, 9.4, 10.0, 10.4], "r²SCAN+rVV10": [-1.31, 0.24, 10.4, 10.8, 11.1], "optB88-vdW": [-0.88, 0.39, 8.8, 9.5, 10.0], "RPBE": [-0.82, 0.4, 8.7, 9.4, 9.9], "bonds_at_the_saddle": "Si–H 1.53 Å", "log10_prefactor": 12.9}, {"step": "SiH2Cl* → SiHCl* + H*", "times": "4", "rev-vdW-DF2": [-0.31, 0.2, 10.9, 11.2, 11.5], "r²SCAN+rVV10": [-0.51, 0.07, 12.3, 12.4, 12.5], "optB88-vdW": [-0.22, 0.26, 10.3, 10.7, 11.0], "RPBE": [-0.35, 0.18, 11.1, 11.4, 11.6], "bonds_at_the_saddle": "Si–H 2.10 Å", "log10_prefactor": 13.0}, {"step": "SiHCl* → SiCl* + H*", "times": "4", "rev-vdW-DF2": [-0.13, 0.88, 4.6, 6.2, 7.2], "r²SCAN+rVV10": [-0.38, 0.92, 4.3, 5.9, 7.0], "optB88-vdW": [0.04, 0.96, 3.9, 5.5, 6.7], "RPBE": [-0.29, 0.88, 4.7, 6.2, 7.3], "bonds_at_the_saddle": "Si–H 1.97 Å", "log10_prefactor": 13.9}, {"step": "SiCl* → Cl* + Si*", "times": "2", "rev-vdW-DF2": [0.26, 0.64, 6.3, 7.5, 8.3], "r²SCAN+rVV10": [0.38, 0.96, 2.9, 4.7, 6.0], "optB88-vdW": [0.25, 0.52, 7.6, 8.6, 9.2], "RPBE": [0.49, 0.93, 3.3, 5.0, 6.2], "bonds_at_the_saddle": "Si–Cl 3.12 Å", "log10_prefactor": 13.2}, {"step": "SiCl* + Cl* → SiCl2*", "times": "2", "rev-vdW-DF2": [-0.04, 0.68, 6.0, 7.2, 8.1], "r²SCAN+rVV10": [0.22, 1.02, 2.3, 4.2, 5.5], "optB88-vdW": [-0.2, 0.53, 7.6, 8.5, 9.2], "RPBE": [0.05, 0.82, 4.5, 6.0, 7.1], "bonds_at_the_saddle": "Si–Cl 2.74 Å", "log10_prefactor": 13.2}, {"step": "SiCl2* → SiCl2(g)", "times": "2", "rev-vdW-DF2": [2.25, 2.25, -6.1, -2.1, 0.6], "r²SCAN+rVV10": [2.75, 2.75, -11.4, -6.5, -3.1], "optB88-vdW": [2.19, 2.19, -5.4, -1.5, 1.1], "RPBE": [1.6, 1.6, 0.9, 3.6, 5.5], "log10_prefactor": 17.7}, {"step": "CoSi(s) + Si* → CoSi2(s)", "reaction_energy_eV": {"rev-vdW-DF2": -0.13, "r²SCAN+rVV10": -0.12, "optB88-vdW": -0.24, "RPBE": 0.01}}, {"step": "CH* → C* + H*", "times": "1/2", "rev-vdW-DF2": [0.58, 1.27, 1.2, 3.4, 4.9], "r²SCAN+rVV10": [0.6, 1.39, 0.0, 2.4, 4.0], "optB88-vdW": [0.56, 1.28, 1.2, 3.3, 4.9], "RPBE": [0.62, 1.32, 0.7, 3.0, 4.6], "bonds_at_the_saddle": "C–H 1.63 Å", "log10_prefactor": 14.6}, {"step": "CH* + C* → CHC*", "times": "1/2", "rev-vdW-DF2": [-1.46, 0.41, 9.2, 9.9, 10.4], "r²SCAN+rVV10": [-1.45, 0.52, 8.0, 8.9, 9.5], "optB88-vdW": [-1.51, 0.43, 8.9, 9.7, 10.2], "RPBE": [-1.67, 0.21, 11.3, 11.6, 11.8], "bonds_at_the_saddle": "C–C 2.32 Å", "log10_prefactor": 13.5}, {"step": "CHC* + H* → C2H2*", "times": "1/2", "values": "as above"}, {"step": "C2H2* → C2H2(g)", "times": "3/2", "values": "as above"}, {"step": "2 H* → H2*", "times": "6", "rev-vdW-DF2": [0.66, 1.22, 1.5, 3.9, 5.5], "r²SCAN+rVV10": [0.96, 1.37, -0.1, 2.6, 4.4], "optB88-vdW": [0.55, 1.17, 2.0, 4.3, 5.9], "RPBE": [0.55, 1.21, 1.6, 3.9, 5.6], "bonds_at_the_saddle": "H–H 0.77 Å", "log10_prefactor": 14.6}, {"step": "H2* → H2(g)", "times": "6", "rev-vdW-DF2": [0.05, 0.05, 11.2, 11.2, 11.1], "r²SCAN+rVV10": [0.04, 0.04, 11.3, 11.3, 11.2], "optB88-vdW": [0.06, 0.06, 11.1, 11.1, 11.0], "RPBE": [-0.01, 0.0, 11.9, 11.7, 11.6], "log10_prefactor": 11.6}]}]}, "competing_reactions": {"fastest_steps_of_each_reactant_and_ligand": {"CoCp(CO)2*": [{"step": "CoCp(CO)2* → Co(CO)2* + (Cp)*", "values": "as above"}, {"step": "CoCp(CO)2* → CoCp(CO)2(g)", "rev-vdW-DF2": [1.32, 1.32, 5.0, 7.3, 8.9], "r²SCAN+rVV10": [1.62, 1.62, 1.8, 4.7, 6.6], "optB88-vdW": [1.33, 1.33, 5.0, 7.3, 8.9], "RPBE": [-0.05, 0.0, 13.0, 13.1, 13.1], "log10_prefactor": 18.9}, {"step": "CoCp(CO)2* → Co(cyclo[CCHCHCHCH])(CO)2* + H*", "rev-vdW-DF2": [-0.03, 0.79, 5.6, 6.8, 7.7], "r²SCAN+rVV10": [-0.16, 0.64, 7.2, 8.1, 8.8], "optB88-vdW": [0.01, 0.96, 3.8, 5.3, 6.4], "RPBE": [0.11, 1.02, 3.1, 4.8, 5.9], "bonds_at_the_saddle": "C–H 1.38 Å", "log10_prefactor": 13.8}], "SiH3Cl*": [{"step": "SiH3Cl* → SiH3Cl(g)", "rev-vdW-DF2": [0.29, 0.29, 12.4, 12.7, 13.0], "r²SCAN+rVV10": [0.29, 0.29, 12.4, 12.7, 12.9], "optB88-vdW": [0.36, 0.36, 11.7, 12.1, 12.4], "RPBE": [-0.14, 0.0, 13.0, 13.1, 13.1], "log10_prefactor": 15.3}, {"step": "SiH3Cl* → SiH2Cl* + H*", "values": "as above"}, {"step": "SiH3Cl* → SiH3* + Cl*", "rev-vdW-DF2": [-0.78, 0.76, 4.1, 5.4, 6.4], "r²SCAN+rVV10": [-1.03, 0.8, 3.6, 5.1, 6.1], "optB88-vdW": [-0.62, 0.83, 3.3, 4.8, 5.8], "RPBE": [-0.46, 1.0, 1.5, 3.3, 4.6], "bonds_at_the_saddle": "Si–Cl 2.31 Å", "log10_prefactor": 12.1}], "(Cp)*": [{"step": "(Cp)* → cyclo[CCHCHCHCH]* + H*", "values": "as above"}, {"step": "(Cp)* → CHCHCHCHCH*", "rev-vdW-DF2": [-0.07, 0.92, 3.6, 5.2, 6.3], "r²SCAN+rVV10": [-0.16, 0.93, 3.4, 5.1, 6.2], "optB88-vdW": [-0.09, 0.93, 3.5, 5.1, 6.2], "RPBE": [0.03, 1.0, 2.7, 4.5, 5.7], "bonds_at_the_saddle": "C–C 2.15 Å", "log10_prefactor": 13.2}], "CO*": [{"step": "CO* → CO(g)", "values": "as above"}, {"step": "CO* → C* + O*", "rev-vdW-DF2": [1.48, 2.15, -10.5, -6.6, -3.9], "r²SCAN+rVV10": [1.55, 2.27, -11.8, -7.7, -4.8], "optB88-vdW": [1.4, 2.08, -9.8, -6.0, -3.3], "RPBE": [1.83, 2.54, -14.7, -10.0, -6.8], "bonds_at_the_saddle": "C–O 1.89 Å", "log10_prefactor": 12.3}]}, "the_precursor_alone": {"about": "One dose and purge of the precursor on the clean face at 400 °C, in rev-vdW-DF2's simulation.", "gases_given_off_less_taken_up_per_nm2": {"CO(g)": 7.3, "CoCp(CO)2(g)": -3.6, "H2(g)": 3.6, "C2H2(g)": 0.11, "CpH(g)": 0.012}, "left_on_each_nm2": {"cyclo[CCCHCHCH]*": 3.6, "Si*": 1.3}, "one_of_its_routes": "CoSi2(s) + CoCp(CO)2(g) → 2 CoSi(s) + cyclo[CCCHCHCH]* + 2 CO(g) + H2(g)", "steps": [{"step": "CoCp(CO)2(g) → CoCp(CO)2*", "values": "as above"}, {"step": "CoCp(CO)2* → Co(CO)2* + (Cp)*", "values": "as above"}, {"step": "(Cp)* → cyclo[CCHCHCHCH]* + H*", "values": "as above"}, {"step": "cyclo[CCHCHCHCH]* → cyclo[CCCHCHCH]* + H*", "values": "as above"}, {"step": "Co(CO)2* → Co(CO)* + CO*", "values": "as above"}, {"step": "Co(CO)* → Co* + CO*", "values": "as above"}, {"step": "CO* → CO(g)", "times": "2", "values": "as above"}, {"step": "2 H* → H2*", "values": "as above"}, {"step": "H2* → H2(g)", "values": "as above"}, {"step": "Co* → Co(s)", "values": "as above"}, {"step": "CoSi2(s) → CoSi(s) + Si*", "times": "2", "values": "as above"}, {"step": "1/2 Co(s) + Si* → 1/2 CoSi2(s)", "times": "2", "values": "as above"}]}, "by_thermodynamics": {"about": "Each reactant's most favourable overall reaction by itself or with the film, whatever its rate, among the calculated solids and this network's gases, by rev-vdW-DF2's free energy at 300 °C.", "CoCp(CO)2": {"reaction": "9 CoSi2(s) + CoCp(CO)2(g) → 10 CoSi(s) + SiO2(s) + 7 SiC(s) + 5/2 H2(g)", "electronic energy, and free energy at 200, 300 and 400 °C with each gas at 1 bar, in eV": {"rev-vdW-DF2": [-9.93, -10.2, -10.16, -10.11], "r²SCAN+rVV10": [-10.56, -10.84, -10.8, -10.74], "optB88-vdW": [-10.26, -10.53, -10.5, -10.44], "RPBE": [-6.83, -7.1, -7.07, -7.01]}, "agreement": "The functionals agree on the sign at 300 °C, where they differ by up to 3.73 eV, or 39% of its mean size."}, "SiH3Cl": {"reaction": "SiH3Cl(g) → 3/4 Si(s) + 1/4 SiCl4(g) + 3/2 H2(g)", "electronic energy, and free energy at 200, 300 and 400 °C with each gas at 1 bar, in eV": {"rev-vdW-DF2": [-0.21, -0.53, -0.59, -0.65], "r²SCAN+rVV10": [-0.18, -0.5, -0.56, -0.62], "optB88-vdW": [-0.17, -0.5, -0.56, -0.62], "RPBE": [-0.01, -0.33, -0.39, -0.45]}, "agreement": "The functionals agree on the sign at 300 °C, where they differ by up to 0.20 eV, or 38% of its mean size."}}, "decomposition_in_the_gas": {"method": "Single points in Gaussian bases in our DFT code, on PBE0-D3(BJ) structures, for the single steps that a search with the learned potential OrbMol-v2 found likeliest. Saddles have transition-state theory's rates, and bonds that break without one a ceiling, from rejoining at every collision. The rates are for 10 Pa of the vapour in 100 Pa of N2, and are forward ones alone, so less is lost where the products rejoin. Surfaces, chains and routes of several steps aren't counted, and can be far faster. Against 5 measured rates of silanes' and aluminium alkyls' eliminations at high pressure, the rates were off by a mean factor of 18.1 in ωB97M-V, 19.8 in PBE0-D3(BJ) and 86.0 in r²SCAN-D4. As free-energy barriers, in ωB97M-V, 8 differences between them of over 0.2 eV (0.68 on average) were 29% off, and 100% had the right sign. So ωB97M-V missed our pass mark (tenfold, with differences under 50% off and 85% right in sign). No transition metal's rate was checked, nor the slowing at low pressure. These rates aren't in the simulation.", "CoCp(CO)2": {"fastest_at_400_°C": "CoCp(CO)2 → CoCp(CO) + CO", "doubts": ["Some of these results are doubtful; see the notes after them."], "log10 of a ceiling on the calculated channels' forward rate per second at 200, 300 and 400 °C": {"ωB97M-V": [4.1, 5.4, 6.0], "PBE0-D3(BJ)": [2.8, 4.5, 5.5], "r²SCAN-D4": [-2.6, 1.0, 3.4], "ωB97M(2)": [-14.5, -8.8, -4.8], "CCSD(T)": [-1.1, 2.2, 4.2]}, "notes_on_the_results": {"doubts": ["The fastest channel, CoCp(CO)2 → CoCp(CO) + CO, needs a change of spin, so its real rate may be lower by many powers of ten.", "ωB97M-V's energy of CoCp(CO)2 → CoCp(CO) + CO is 66 kJ/mol below CCSD(T)'s 187 (both electronic), so the main value is unsure.", "The energy of CoCp(CO)2 → CoCp(CO) + CO by ωB97M(2) lies 108 kJ/mol outside the other functionals' 121 to 201 (all electronic). Either side may be wrong."]}}, "SiH3Cl": {"fastest_at_400_°C": "SiH3Cl → SiHCl + H2", "log10 of the calculated channels' forward rate per second at 200, 300 and 400 °C": {"ωB97M-V": [-16.1, -11.2, -7.7], "PBE0-D3(BJ)": [-14.9, -10.2, -6.9], "r²SCAN-D4": [-14.4, -9.8, -6.6], "ωB97M(2)": [-17.2, -12.1, -8.5], "CCSD(T)": [-16.5, -11.5, -8.0]}}}}, "simulated_growth": {"about": "Simulated every 25 °C. Growth is the metal's atoms a nm² in the last cycle, and counts from 0.15. It's unlimited, as in chemical vapour deposition, if it's over 30 or if a dose of the precursor by itself still deposits over a quarter as much after 200 to 1,900 s of it, on the shared steps, which lack any traps or routes that this cycle's add. That deposit may then still be changing, by tenfold or more. What one reactant deposits otherwise is named at about that share, and etching is a net loss of the metal. Such rates assume an endless supply of gas. Self-limited growth needn't be saturated, since the cycle may clear the residues that stop a reactant by itself. A window is where growth is self-limited, the metal's share of the deposit is within 9 at.% of the film's, the precursor doesn't go on depositing with its residues, and no foreign solid is named. One is named only if it's favoured at the end of every dose (in unlimited growth, of the precursor's), among the elements and the incomplete set of compounds, nearly all binary, that were calculated. The face also has to hold over one atom a nm² of each of its foreign elements, even if only in whole ligands, so a solid may be favoured within a window too. Of several, the one that gains most for each of its atoms is named, though another may be more stable. Here the precursor by itself gets up to 2,900 s, which end in up to 600 doses of 2 s. All four functionals put every checked deposition from a halide, a carbonyl or RuO4 too far uphill, by about half of its enthalpy's mean size, so a lack of growth, or etching, may be false even where they agree.", "doubt": "Any metal from the precursor by itself grows at this compound face's rates, though it would soon cover the face, so such growth may be false. The precursor's carbon has no sink in the model's main runs, so any that stays shuts the face, and limits the growth by assumption. A lack of deposition by the precursor alone, or a window's upper end, is therefore no sign that it's stable. In the other limit, if its carbon can also become graphite with no barrier, which may be too easy, the precursor alone first goes on depositing at 375 °C in rev-vdW-DF2. Only bare C atoms and chains become graphite, so any other fragments can jam the face, and delay that by over 100 K. ", "rev-vdW-DF2": {"outcomes": {"50 °C": "no growth of CoSi2", "75 to 425 °C": "no growth of CoSi2, with solid C favoured", "450 to 525 °C": "self-limited growth, with solid C favoured", "550 to 600 °C": "self-limited growth, with solid C favoured; the precursor by itself deposits more if its residues can form Co3C (which is unstable to its elements at 300 °C, and so stands for an impure film)", "625 to 650 °C": "self-limited growth; a dose converts or removes nearly all of the main solid within reach, so the amounts may depend on that assumed depth; the precursor by itself deposits more if its residues can form Co3C (which is unstable to its elements at 300 °C, and so stands for an impure film)"}, "°C": [100, 150, 200, 250, 300, 350, 400], "Co in a cycle": [0, 0.0087, 0, 0, 0, 0, 0.048], "Si in a cycle": [0, 0.017, 0, 0, 0, 0, 0.096], "Co from the precursor alone, with no sink for its carbon": [0, 0, 0, 0, 0, 0, 0], "Co from the precursor alone, if its residues can form solids, and its carbon graphite, with no barrier": [0, 0, 0, 0, 0, 0.094, 1.3], "still_changing_in_the_last_cycle": "175 °C", "earlier_cycles_that_did_grow_where_the_last_doesn't,_if_ten_or_more": {"200 °C": 13}, "C left in broken ligands by its first dose": [17, 15, 12, 11, 13, 15, 18], "at_400_°C_where_the_cycles_give_no_growth": {"left_on_each_nm2": {"Si*": 16, "cyclo[CCCHCHCH]*": 3.5}, "most_limiting_step": "C2H2* → C2H2(g), in the dose and purge of SiH3Cl. Its barrier on the bare face is 2.49 eV. Made ten times faster both ways, it raises the growth a few cycles later from 0.048 to 0.13, the most of 25 tried that pile up no residue. Over the last 20 of 200 more cycles the mean growth is 0.13 with that haste, and 0.048 without."}}, "r²SCAN+rVV10": {"outcomes": {"50 to 75 °C": "no growth of CoSi2", "100 °C": "no growth of CoSi2, with solid SiC favoured", "125 to 425 °C": "no growth of CoSi2, with solid C favoured", "450 to 525 °C": "self-limited growth, with solid C favoured", "550 to 650 °C": "self-limited growth, with solid C favoured; the precursor by itself deposits more if its residues can form Co3C (which is unstable to its elements at 300 °C, and so stands for an impure film)"}, "°C": [100, 150, 200, 250, 300, 350, 400], "Co in a cycle": [0, 0, 0, 0, 0, 0, 0.028], "Si in a cycle": [0, 0.0093, 0, 0, 0, 0.0064, 0.056], "Co from the precursor alone, with no sink for its carbon": [0, 0, 0, 0, 0, 0, 0], "Co from the precursor alone, if its residues can form solids, and its carbon graphite, with no barrier": [0, 0, 0, 0, 0.0055, 0.22, 2.5], "still_changing_in_the_last_cycle": "175 °C", "earlier_cycles_that_did_grow_where_the_last_doesn't,_if_ten_or_more": {"200 °C": 10}, "C left in broken ligands by its first dose": [11, 12, 16, 19, 24, 22, 19], "at_400_°C_where_the_cycles_give_no_growth": {"left_on_each_nm2": {"Si*": 16, "cyclo[CCCHCHCH]*": 3.6, "SiCl*": 0.21}, "most_limiting_step": "C2H2* → C2H2(g), in the dose and purge of SiH3Cl. Its barrier on the bare face is 2.83 eV. Made ten times faster both ways, it raises the growth a few cycles later from 0.028 to 0.12, the most of 20 tried that pile up no residue. Over the last 20 of 200 more cycles the mean growth is 0.13 with that haste, and 0.028 without."}}, "optB88-vdW": {"outcomes": {"50 to 75 °C": "no growth of CoSi2", "100 °C": "no growth of CoSi2, with solid SiO2 favoured", "125 °C": "no growth of CoSi2, with solid SiC favoured", "150 to 175 °C": "self-limited growth, with solid SiC favoured", "200 to 250 °C": "no growth of CoSi2, with solid C favoured", "275 to 375 °C": "no growth of CoSi2, with solid SiC favoured", "400 to 425 °C": "no growth of CoSi2, with solid C favoured", "450 to 575 °C": "self-limited growth, with solid C favoured", "600 to 625 °C": "self-limited growth, with solid C favoured; the precursor by itself deposits more if its residues can form Co3C (which is unstable to its elements at 300 °C, and so stands for an impure film)", "650 °C": "self-limited growth; the precursor by itself deposits more if its residues can form Co3C (which is unstable to its elements at 300 °C, and so stands for an impure film)"}, "°C": [100, 150, 200, 250, 300, 350, 400], "Co in a cycle": [0, 0.19, 0, 0, 0, 0, 0.043], "Si in a cycle": [0.0052, 0.38, 0.0082, 0, 0, 0, 0.086], "Co from the precursor alone, with no sink for its carbon": [0, 0, 0, 0, 0, 0, 0], "Co from the precursor alone, if its residues can form solids, and its carbon graphite, with no barrier": [0, 0, 0, 0, 0.0053, 0.24, 2.6], "still_changing_in_the_last_cycle": "175 to 250 and 450 °C", "earlier_cycles_that_did_grow_where_the_last_doesn't,_if_ten_or_more": {"200 °C": 19, "225 °C": 12, "250 °C": 13, "275 °C": 10}, "C left in broken ligands by its first dose": [19, 14, 12, 11, 11, 15, 18], "at_125_°C_where_the_cycles_give_no_growth": {"left_on_each_nm2": {"Si*": 16, "Co(CO)*": 1.9, "Co(Cp)*": 1.6, "H*": 0.51}, "most_limiting_step": "Co(Cp)* → Co* + (Cp)*, in the dose and purge of SiH3Cl. Its barrier on the bare face is 1.29 eV. Made ten times faster both ways, it raises the growth a few cycles later from 0.029 to 0.2, the most of 1 tried that pile up no residue. Over the last 20 of 200 more cycles the mean growth is 0.18 with that haste, and 0.034 without. It makes a bare adatom, which real growth may not need."}}, "RPBE": {"outcomes": {"50 to 650 °C": "no growth of CoSi2"}, "°C": [100, 150, 200, 250, 300, 350, 400], "Co in a cycle": [0, 0, 0, 0, 0, 0, 0], "Si in a cycle": [0, 0, 0, 0, 0.029, 0, 0], "Co from the precursor alone, with no sink for its carbon": [0, 0, 0, 0, 0, 0, 0], "Co from the precursor alone, if its residues can form solids, and its carbon graphite, with no barrier": [0, 0, 0, 0, 0, 0, 0], "still_changing_in_the_last_cycle": "300 to 350 °C", "C left in broken ligands by its first dose": [0, 0, 0, 0, 0, 0, 0], "at_400_°C_where_the_cycles_give_no_growth": {"left_on_each_nm2": {"Si*": 16}, "most_limiting_step": "CoCp(CO)2* → Co(CO)2* + (Cp)*, in the dose and purge of CoCp(CO)2. Its barrier on the bare face is 0.81 eV. Made ten times faster both ways, it raises the growth a few cycles later from 5.4e-07 to 5.3e-06, the most of 24 tried that pile up no residue. Over the last 20 of 200 more cycles the mean growth is 5.3e-06 with that haste, and 5.4e-07 without."}}, "rev-vdW-DF2, if every adsorbate crowds every other": {"50 to 75 °C": "no growth of CoSi2", "100 to 175 °C": "no growth of CoSi2, with solid C favoured", "200 to 425 °C": "no growth of CoSi2", "450 to 650 °C": "no growth of CoSi2; the precursor by itself deposits more if its residues can form Co3C (which is unstable to its elements at 300 °C, and so stands for an impure film)"}, "rev-vdW-DF2, if a metal atom can join or leave the film with one halogen, as at a kink": {"50 °C": "no growth of CoSi2", "75 to 425 °C": "no growth of CoSi2, with solid C favoured", "450 to 525 °C": "self-limited growth, with solid C favoured", "550 to 600 °C": "self-limited growth, with solid C favoured; the precursor by itself deposits more if its residues can form Co3C (which is unstable to its elements at 300 °C, and so stands for an impure film)", "625 to 650 °C": "self-limited growth; a dose converts or removes nearly all of the main solid within reach, so the amounts may depend on that assumed depth; the precursor by itself deposits more if its residues can form Co3C (which is unstable to its elements at 300 °C, and so stands for an impure film)"}}, "one_simulated_cycle": {"about": "Cycle 7 of rev-vdW-DF2's simulation at 450 °C, on each nm². Only the largest amounts are given.", "doses": [{"dose": "CoCp(CO)2", "gases_given_off_less_taken_up": {"CO(g)": 0.68, "CoCp(CO)2(g)": -0.34, "C2H2(g)": 0.3, "H2(g)": 0.04}, "left_after_its_purge": {"Si*": 16, "cyclo[CCCHCHCH]*": 3.6}, "change_in_solids": {"CoSi(s)": 0.45, "CoSi2(s)": -0.11}}, {"dose": "SiH3Cl", "gases_given_off_less_taken_up": {"H2(g)": 1.9, "SiH3Cl(g)": -1.3, "SiCl2(g)": 0.66, "C2H2(g)": 0.54, "HCl(g)": 0.021}, "left_after_its_purge": {"Si*": 16, "cyclo[CCCHCHCH]*": 3.3, "C2*": 0.3}, "change_in_solids": {"CoSi2(s)": 0.45, "CoSi(s)": -0.45}}]}, "simulated_window_up_to_400_°C": {"rev-vdW-DF2": "none", "r²SCAN+rVV10": "none", "optB88-vdW": "none", "RPBE": "none", "agreement": "No functional has one.", "rev-vdW-DF2, if every adsorbate crowds every other": "none", "rev-vdW-DF2, if a metal atom can join or leave the film with one halogen, as at a kink": "none", "self-limited growth, without the window's other conditions": {"rev-vdW-DF2": "none", "r²SCAN+rVV10": "none", "optB88-vdW": "150 to 175 °C", "RPBE": "none"}}}